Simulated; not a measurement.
{"material": "amorphous Zr₆₉Si₂₆Hf₅ oxide", "nominal_atomic_percent": {"Hf": 1.67, "O": 66.67, "Si": 8.67, "Zr": 23.0}, "how_its_cells_were_made": "The learned potential PET-MAD-S 1.6 cooled 6 melts of about 100 atoms (starting temperature 3600 to 4300 K) at 79 to 95 K/ps, with its pressure corrected to DFT's, to 45% of their starting temperature, and then to 300 K in a few ps. VASP, in r²SCAN+rVV10 without spin, then relaxed each glass's atoms and volume at 0 K. Springs kept the hot anions from pairing. So fast a quench leaves more disorder than a real glass has, and the composition may really crystallise or unmix.", "cell": "Number 5 of 6. One cell's values scatter about the glass's.", "atoms_in_the_cell": {"Hf": 1, "O": 66, "Si": 9, "Zr": 23}, "structure": {"method": "A learned potential's quench, last relaxed in r²SCAN+rVV10 by our DFT code.", "cubic_cell_side_angstrom": 10.741, "positions_angstrom": {"Hf": [[3.44, 7.56, 6.01]], "O": [[3.18, 1.74, 4.53], [2.81, 3.9, 8.96], [8.04, 4.77, 7.32], [0.9, 8.33, 9.74], [1.9, 10.47, 6.51], [6.08, 5.38, 5.74], [9.76, 6.69, 10.33], [2.14, 10.73, 9.28], [0.09, 10.64, 4.27], [0.39, 5.03, 8.45], [4.46, 0.8, 0.32], [6.18, 1.75, 9.31], [5.75, 2.36, 3.16], [0.05, 8.02, 1.61], [5.03, 7.25, 9.53], [0.68, 2.39, 8.32], [7.74, 9.04, 2.84], [3.05, 9.0, 4.6], [1.99, 3.91, 6.55], [9.36, 9.44, 0.02], [5.31, 8.17, 6.78], [5.09, 10.09, 8.51], [5.59, 5.06, 3.14], [7.54, 7.03, 9.0], [10.71, 4.87, 1.53], [8.95, 1.71, 9.16], [9.03, 0.46, 2.61], [2.32, 4.26, 2.39], [5.75, 4.49, 8.62], [8.34, 6.36, 3.74], [7.09, 1.24, 0.94], [8.48, 4.43, 9.65], [9.73, 8.12, 7.66], [2.88, 8.5, 7.92], [6.27, 2.77, 6.66], [6.64, 9.96, 10.47], [4.39, 3.81, 5.08], [5.1, 10.67, 6.09], [0.19, 7.56, 4.01], [2.46, 6.06, 0.11], [1.36, 7.36, 6.3], [3.84, 2.0, 7.11], [7.54, 6.62, 1.1], [8.79, 3.48, 4.38], [5.21, 10.24, 3.27], [9.5, 1.88, 6.57], [7.45, 9.66, 7.24], [5.45, 8.02, 1.53], [5.17, 7.21, 4.25], [7.36, 1.03, 4.65], [2.49, 10.46, 2.48], [10.42, 10.66, 8.08], [0.65, 2.45, 3.77], [3.21, 9.07, 0.49], [9.94, 5.91, 6.12], [4.03, 5.99, 7.29], [3.28, 5.82, 4.81], [9.07, 9.09, 5.26], [2.18, 2.49, 0.52], [7.7, 7.15, 6.44], [0.89, 5.3, 4.32], [0.42, 0.79, 0.95], [4.98, 3.8, 0.96], [9.54, 2.76, 0.9], [2.85, 7.14, 2.52], [7.46, 3.96, 1.83]], "Si": [[5.95, 3.7, 2.25], [4.89, 5.5, 4.57], [1.4, 3.84, 8.08], [0.4, 6.54, 5.27], [8.49, 8.54, 6.64], [10.11, 1.47, 8.01], [10.35, 8.15, 0.03], [5.98, 0.71, 10.52], [5.84, 9.67, 7.14]], "Zr": [[9.22, 0.79, 0.42], [2.07, 0.08, 4.45], [6.62, 7.98, 10.56], [4.3, 3.93, 7.33], [9.73, 9.17, 3.37], [3.42, 0.23, 7.8], [3.08, 7.71, 9.86], [6.88, 0.33, 2.81], [0.58, 2.85, 1.78], [2.33, 3.75, 4.5], [8.81, 4.92, 0.77], [2.48, 0.35, 0.49], [0.85, 9.12, 7.79], [7.34, 3.1, 8.43], [1.15, 6.32, 2.44], [6.76, 7.24, 2.92], [3.85, 8.84, 2.59], [9.36, 6.0, 8.33], [6.11, 6.4, 7.7], [5.3, 1.8, 5.19], [3.19, 4.21, 0.36], [8.18, 5.14, 5.27], [9.35, 1.64, 4.58]]}}, "density": {"method": "The volume that VASP's r²SCAN+rVV10 gave after the learned potential's quench.", "known_error": "It was 4% from the measured density (root mean square) in 45 oxide glasses and dense films.", "g_per_cm3": 4.8}, "thermal_conductivity": {"method": "Calculated by the harmonic theory of Allen and Feldman, in r²SCAN+rVV10 without spin, by our plane-wave PAW DFT code. That relaxed the cell's atoms again at its volume, to 0.003 eV/Å, and found its force constants by perturbation theory, at 500 eV and Γ. They were interpolated to 4×4×4 wavevectors, with the long-ranged forces of the Born charges. A mode's diffusivity sums its couplings to the others by the heat flux, and we gave that sum's delta function a Gaussian's standard deviation of 1.2 meV, which is four spacings of the lower half of the modes. The modes have Bose–Einstein statistics, and the structure is frozen at every temperature. Anharmonicity, the long free paths of sound waves, any electrons' heat and a film's interfaces are left out.", "known_error": "It usually reads low, and it failed its check on films. For about 55 bulk oxide glasses at room temperature, it gave a median 0.8 of the measured value, and 0.65 to 1.1 for eight in ten. About a quarter of those were measured as diffusivities, which we multiplied by our own heat capacities. For 19 oxide and nitride films the median was 0.8 too, but that range was 0.5 to 1.6, and it predicted the changes between one laboratory's films no better than assuming none. In–Zn and In–Ga–Zn oxides read 0.45 to 0.75, and no oxide of Hf or Zr could be checked. Other temperatures are nearly unchecked, and the cold values can be much lower still, as Si₃N₄'s was at 100 K.", "at_300_k_w_per_m_k": 0.957, "along_x_y_and_z_at_300_k_w_per_m_k": [1.04, 0.942, 0.89], "by_temperature_w_per_m_k": {"100 K": 0.489, "150 K": 0.675, "200 K": 0.803, "250 K": 0.893, "300 K": 0.957, "400 K": 1.04, "500 K": 1.09, "600 K": 1.11}}, "dielectric_response": {"method": "Perturbation theory in r²SCAN+rVV10 by our DFT code, on a shifted 2×2×2 mesh, with the ions' part from the harmonic modes at Γ. One soft mode can dominate that part in a cell.", "known_error": "These weren't themselves checked against measurements. In 356 oxide cells both constants were a median 2% above those of a method in VASP, whose static constant erred by about 25% against measured oxides. That one was 1.6 to 1.8 times too high for five of nine films with much La or Zr, and only 0.4 to 0.6 of the four highest measured constants, those of Nb₂O₅, SrTa₂O₆, LaLuO₃ and a bismuth borate.", "electronic_dielectric_constant": 4.04, "static_dielectric_constant": 18.3, "mean_born_charges_e": {"Hf": 5.31, "O": -2.35, "Si": 3.7, "Zr": 5.08}}, "run_times": ["r²SCAN+rVV10 relaxation, perturbation theory with a field and Allen–Feldman sums in our DFT code (99 atoms): 608 s on 16 vCPUs (AMD EPYC)."]}